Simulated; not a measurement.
{"formula": "Cs2Sb", "space_group": "Pnma", "property": "relaxed structure and ground state", "method": {"name": "rev-vdW-DF2", "program": "VASP 6.6.1", "in_general": "The crystal is relaxed with density functional theory in VASP, a plane-wave PAW code, using rev-vdW-DF2, a nonlocal van der Waals functional, with spin. DFT starts from a learned potential's guess (PET-MAD or PET-OMat) where that lies near the starting structure, and from the starting structure too where the guess goes far. A few collinear magnetic orders are tried wherever a moment survives, and the relaxation keeps the starting symmetry unless such an order lowers it. All this is at 0 K, for perfectly ordered crystals, without zero-point energy, spin–orbit coupling or a Hubbard U. VASP gives the energies, forces and stresses, and our own optimiser moves the atoms and the cell, with the stress corrected for the finite cutoff."}, "structure": {"cell": {"a": 16.11, "b": 6.341, "c": 11.131}, "sites": [["Cs", "4c", 0.0047, 0.25, 0.1716], ["Cs", "4c", 0.2047, 0.25, 0.9098], ["Cs", "4c", 0.2541, 0.25, 0.2425], ["Cs", "4c", 0.4405, 0.25, 0.9173], ["Sb", "4c", 0.1661, 0.25, 0.5666], ["Sb", "4c", 0.3478, 0.25, 0.5947]], "relaxed_in": "rev-vdW-DF2", "starting_structure": "a measured one from the Crystallography Open Database", "before_relaxation": {"space_group": "Pnma", "cell": {"a": 15.985, "b": 6.319, "c": 10.995}, "sites": [["Cs", "4c", 0.0065, 0.25, 0.1743], ["Cs", "4c", 0.2044, 0.25, 0.9059], ["Cs", "4c", 0.2561, 0.25, 0.2398], ["Cs", "4c", 0.4393, 0.25, 0.9136], ["Sb", "4c", 0.1618, 0.25, 0.5629], ["Sb", "4c", 0.3436, 0.25, 0.5916]]}}, "values": {"volume_Å3_per_atom": 47.38, "density_g_per_cm3": 4.53, "formation_energy_eV_per_atom": -0.486, "band_gap_eV": 0.26, "least_direct_gap_eV": 0.37, "magnetic_order": "none"}, "measured": ["Measured at an unlisted temperature: a = 15.985 Å, b = 6.319 Å and c = 10.995 Å (Hirschle and Röhr, Zeitschrift für anorganische und allgemeine Chemie 626, 1992, 2000; COD 1526333). The relaxed volume is 2.4% larger. In the measured cell, the relaxed fractional coordinates put every atom within 0.08 Å of its measured place."], "notes_on_the_results": {"notes": ["Relaxed Cs₂Sb: space group Pnma, 24 atoms in the primitive cell, 47.38 Å³ per atom, 4.53 g/cm³", "Neighbours: Cs1 has 3 Sb (1 at 3.90 and 2 at 4.05 Å) and 8 Cs at 4.10 to 4.72 Å. Cs2 has 7 Cs (4 at 3.74 to 3.80 and 3 at 4.34 to 4.72 Å) and 6 Sb (3 at 3.87, 2 at 4.18 and 1 at 4.20 Å). Cs3 has 6 Cs (5 at 3.74 to 4.15 and 1 at 4.70 Å) and 6 Sb at 3.88 to 4.20 Å. Cs4 has 4 Sb (1 at 3.64, 1 at 3.89 and 2 at 3.97 Å) and 7 Cs at 3.80 to 4.70 Å. Sb1 has 1 Sb at 2.94 Å and 9 Cs at 3.64 to 4.18 Å. Sb2 has 1 Sb at 2.94 Å and 10 Cs at 3.87 to 4.20 Å.", "DFT ends in this structure both from the starting structure and from a learned potential's guess.", "Formation energy: −0.486 eV per atom, from bcc Cs (space group Im-3m) and rhombohedral Sb (space group R-3m).", "Magnetism: no moments survive from a start with parallel spins.", "Band gap (rev-vdW-DF2): 0.26 eV, indirect, from a point near k = (0.36, 0.34, 0) to Γ. The least direct gap is 0.37 eV, at Γ. Here k is in the reciprocal axes of the conventional cell."]}, "run_times": {"this_calculation": ["VASP, rev-vdW-DF2 single point, 2 runs (24 atoms, 6 k-points, spin-polarised, light settings): 3.7 to 6.4 min each on 32 vCPUs.", "The learned potential PET-OMat, finite-difference Hessian to precondition DFT's relaxation, 3 runs (24 atoms): 8 to 13 s each on 4 vCPUs (AMD EPYC), summing to 32 s.", "VASP, rev-vdW-DF2 relaxation, 3 runs (24 atoms): from 7.5 min (6 k-points, 3 steps) to 26 min (8 k-points, 7 steps) on 32 vCPUs, summing to 56 min.", "VASP, rev-vdW-DF2 single point with band energies (24 atoms, 24 k-points, bands at 99 k-points): 50 min on 32 vCPUs (Intel Xeon).", "Together these used 62 vCPU-hours."]}}